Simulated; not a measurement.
{"fragment": "SiCl3N(C(CH3)(NCH3))(CH3)", "formula": "SiC4H9N2Cl3", "face": "IrSi(011)", "about": "Part of a network of reactions for the thermal atomic layer deposition of IrSi on itself. The slab was cut from the crystal at rev-vdW-DF2's lattice (a = 5.556, b = 3.295, c = 6.265 Å), and is 7.4 Å thick, with its lowest 50% of atoms held and Si outermost. In rev-vdW-DF2 it had the lowest surface energy, by only 1 to 3%, of 38 endings of 9 low-index faces that aren't polar, each in its smallest cell, at chemical potentials midway between those of the film's equilibria with its two neighbouring solids. In rev-vdW-DF2's tests of this slab with Cl, CO and an adatom, a finer k-mesh than the energies' moved an energy of adsorption by up to 0.03 eV (1.6%), and more held layers by 0.07 eV (4.1%), where the percentages are of those energies' mean size.", "method": "Plane-wave PAW DFT. rev-vdW-DF2 made the structures and vibrations, from starts that learned potentials proposed, and r²SCAN+rVV10, optB88-vdW and RPBE are single points on those structures. optB88-vdW is close kin to rev-vdW-DF2, so their agreement shows little, and RPBE has no dispersion, so it binds large fragments too weakly. A star marks what is adsorbed. Each fragment is alone in its cell on a clean face, where a film that grows is crowded and rough. Energies are electronic, with no zero-point energy unless they say so. The slab is Ir48Si48, with its lowest 48 atoms held, in a cell of 1.57 nm² by 27.5 Å, with a dipole correction. Its k-mesh is 2×2 shifted for structures and 2×2 shifted for energies, which are extrapolated from a Gaussian smearing of 0.2 eV. Each energy had a search for lower electronic states. rev-vdW-DF2's also tested for a magnet, and the other methods have spin only where it found one. Free molecules and solids were relaxed in rev-vdW-DF2 too, in cells and meshes of their own, and each method has one cutoff for them and the slab. Atoms count as bonded within 1.22 times the sum of their covalent radii plus 0.1 Å, and hollows of different stacking aren't told apart. Wavenumbers are with the slab held still, so by the reduced mass the stretch of a bond to one of its atoms is too low, by up to about half where that atom is much the lighter.", "search": "The learned potential PET-MAD relaxed 112 starts, which were made by bringing the free molecule down onto the face, so a form that lies behind a barrier isn't among them. It then tried 96 changes to the lowest. Another learned potential relaxed 144 more starts. DFT relaxed 4 of the proposed structures.", "known_errors": ["Against 9 binding energies of H, O and small molecules on Ru, Rh and Ir, derived from measurements, the mean absolute error was 0.33 eV (29% of the mean size) in rev-vdW-DF2, 0.49 (43%) in r²SCAN+rVV10, 0.33 (29%) in optB88-vdW and 0.29 (25%) in RPBE. In rev-vdW-DF2, all of them were too strong. RPBE's error is mostly that of NH₃ and two alkanes, which it binds too weakly or not at all. In rev-vdW-DF2, 7 differences between them of over 0.2 eV (0.61 on average) were 25% off, and 100% had the right sign. So rev-vdW-DF2 missed our pass mark (0.2 eV and 25%, with differences under 50% off and 85% right in sign). Trends between faces are barely tested. No measured case had a halogen, a precursor or a large ligand, or was on Mo or a compound.", "A random 75 early fragments were searched again, about three times as hard and from another seed. In rev-vdW-DF2 that found a state over 0.1 eV lower (3% of a mean formation energy) in 6 of them, by at most 0.8 eV. The larger ones among them had had about 50 to 65 starts on PET-MAD, where later ones have 112."], "adsorption_energy_eV": {"reaction": "SiCl3N(C(CH3)(NCH3))(CH3)(g) → SiCl3N(C(CH3)(NCH3))(CH3)*", "rev-vdW-DF2": -1.38, "r²SCAN+rVV10": -1.71, "optB88-vdW": -1.51, "RPBE": 0.19, "range": "1.90 eV, 159% of their mean size (0.33 eV without RPBE)", "signs": "differ, but only by RPBE's"}, "formation_energy_eV": {"reaction": "4 CH4(g) + 2 NH3(g) + SiH4(g) + 3 HCl(g) → SiCl3N(C(CH3)(NCH3))(CH3)* + 10 H2(g)", "rev-vdW-DF2": 0.08, "r²SCAN+rVV10": 0.23, "optB88-vdW": -0.2, "RPBE": 3.13, "range": "3.33 eV, 366% of their mean size (0.43 eV without RPBE)", "signs": "differ"}, "desorption": {"about": "Whole, by detailed balance with an ideal gas, assuming that every collision sticks with no barrier, on 15 sites a nm². It may react sooner. The adsorbate's atoms vibrate harmonically on a rigid slab, with imaginary modes and those under 50 cm⁻¹ raised to that, which understates the entropy of what is loosely bound.", "°C": [200, 300, 400], "rev-vdW-DF2_zero_point_change_on_adsorbing_eV": 0.05, "free_energy_of_adsorption_at_10_Pa_eV": {"rev-vdW-DF2": [0.19, 0.5, 0.82], "r²SCAN+rVV10": [-0.14, 0.17, 0.49], "optB88-vdW": [0.06, 0.38, 0.69]}, "log10_rate_constant_per_s": {"rev-vdW-DF2": [5.7, 8.1, 9.8], "r²SCAN+rVV10": [2.2, 5.2, 7.3], "optB88-vdW": [4.4, 7.0, 8.8], "range": [3.5, 2.9, 2.5]}, "unbound_at_this_structure_or_too_weakly_bound_for_a_rate_in": ["RPBE"]}, "in_rev-vdW-DF2": {"bonded": "N to 1 Si", "bonds_to_the_slab_Å": {"N5–Si(s)": [1.93]}, "own_bonds_Å": {"C1–N5": 1.48, "N5–C6": 1.32, "C6–C7": 1.5, "C6–N11": 1.37, "N11–C12": 1.49, "N11–Si16": 1.76, "Si16–Cl17": 2.04, "Si16–Cl18": 2.03, "Si16–Cl19": 2.05}, "bader_charge_e": -0.09, "bader_charges_e": {"C1": 0.28, "N5": -1.34, "C6": 1.02, "C7": 0.02, "N11": -1.46, "C12": 0.28, "Si16": 2.92, "Cl17": -0.73, "Cl18": -0.73, "Cl19": -0.73}, "work_function_eV": {"clean": 4.95, "with_it": 3.86}, "largest_move_of_a_slab_atom_Å": 0.17, "wavenumbers_cm-1": "12 28 35 47 59 78 100 108 143 159 177 181 199 208 223 231 244 274 319 345 383 415 487 519 579 589 606 689 868 959 1004 1035 1049 1087 1092 1126 1179 1338 1353 1380 1399 1408 1416 1420 1438 1443 1446 1521 2910 2933 2952 2974 3003 3008 3010 3035 3077", "structure_Å": "C1 0.00 0.00 2.29; H2 0.64 0.56 1.59; H3 0.16 -1.07 2.10; H4 0.29 0.26 3.31; N5 -1.40 0.40 2.04; C6 -2.30 0.03 2.94; C7 -1.96 -1.03 3.94; H8 -1.66 -1.96 3.42; H9 -1.11 -0.70 4.55; H10 -2.78 -1.25 4.63; N11 -3.53 0.64 3.00; C12 -3.68 2.03 2.53; H13 -4.24 2.61 3.29; H14 -2.69 2.48 2.40; H15 -4.22 2.08 1.57; Si16 -4.96 -0.08 3.73; Cl17 -5.08 -2.08 3.36; Cl18 -6.59 0.84 2.97; Cl19 -4.91 0.23 5.76; Si(s) -1.72 0.72 0.16"}, "run_times": ["a search for a fragment's poses with the learned potential PET-MAD (115 atoms): 1,827 s on 16 vCPUs (Intel Xeon).", "relaxations with a learned potential, and not DFT (115 atoms): 63 s on one shared H100.", "rev-vdW-DF2 relaxation of a slab, 5 runs (96 to 115 atoms): 55 to 675 s each on 16 vCPUs (AMD EPYC).", "rev-vdW-DF2 single point on a slab, with a search for lower electronic states, 3 runs (96 to 115 atoms): 26 to 391 s each on 16 vCPUs (AMD EPYC).", "r²SCAN+rVV10 single point on a slab, with a search for lower electronic states, 2 runs (96 to 115 atoms): 161 to 183 s each on 16 vCPUs (AMD EPYC).", "optB88-vdW single point on a slab, with a search for lower electronic states, 2 runs (96 to 115 atoms): 31 to 44 s each on 16 vCPUs (AMD EPYC).", "RPBE single point on a slab, with a search for lower electronic states, 2 runs (96 to 115 atoms): 26 to 68 s each on 16 vCPUs (AMD EPYC, Intel Xeon).", "rev-vdW-DF2 force constants of an adsorbate by finite differences in the DFT code, 4 runs (115 atoms): 495 to 1,851 s each on 16 vCPUs (AMD EPYC, Intel Xeon)."]}